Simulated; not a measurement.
{"formula": "Rb2ReI2Cl4", "space_group": "C2/m", "property": "electric field gradients and quadrupole couplings", "method": {"name": "r²SCAN+rVV10", "program": "dft", "known_error": "In our tests on 74 crystals, none a known magnet or with a U, 83 quadrupole couplings lay typically 10% from the measured ones, but small ones can be far off, and in four salts with nearly degenerate d orbitals Fe's Mössbauer splittings were mostly 1.6 to 3 times too large."}, "notes": ["The gradients are for atoms at rest. Vzz is the tensor's principal value of largest size. A coupling is the size of eQVzz/h, for the isotope's tabulated quadrupole moment Q (Stone, IAEA, INDC(NDS)-0833, 2021). The gradients are calculated with harder PAW data than usual, which can change the gradients at elements other than Re by about a tenth.", "Spin–orbit coupling is left out, which can move the gradients at and beside Re and I. In our tests it moved some heavy elements' by next to nothing, and Bi's in Bi₂Se₃ by over half.", "The gradients are those of the magnetic state, whose order, uneven filling of the orbitals or slight distortion can give a site a gradient or an asymmetry that the structure's symmetry forbids. Where it makes a site's atoms differ, the largest is given. An NQR line leaves out the hyperfine field of that order, which would split it.", "The remaining notes are on the crystal's structure and ground state.", "Without a U, the gap in r²SCAN+rVV10 of a compound with moments on an open d shell can be several times too narrow.", "With spin–orbit coupling a gap in r²SCAN+rVV10 is usually too narrow, so it needn't be nearer the real one than the gap without.", "The magnetic orders were compared without spin–orbit coupling, which is strong on Re, and can change which is lowest.", "r²SCAN+rVV10 can choose the wrong magnetic order, or give one to a crystal that really has none."], "values": {"sites": {"Rb": {"Vzz_1e21_V_per_m2": 1.12, "asymmetry": 0.29, "isotope": "87Rb", "quadrupole_coupling_size_MHz": 3.6, "highest_NQR_line_MHz": 1.83}, "Re": {"Vzz_1e21_V_per_m2": 11.6, "asymmetry": 0.01, "Vzz_axis": "at 90° to its shortest bond (to Cl)", "isotope": "187Re", "quadrupole_coupling_size_MHz": 545, "highest_NQR_line_MHz": 164}, "I": {"Vzz_1e21_V_per_m2": 49.2, "asymmetry": 0.0, "isotope": "127I", "quadrupole_coupling_size_MHz": 818, "highest_NQR_line_MHz": 245}, "Cl": {"Vzz_1e21_V_per_m2": 14.0, "asymmetry": 0.03, "isotope": "35Cl", "quadrupole_coupling_size_MHz": 27.7, "highest_NQR_line_MHz": 13.9}}}, "structure": {"cell": {"a": 12.597, "b": 7.423, "c": 7.539, "beta": 125.71}, "sites": [["Rb", "4i", 0.2526, 0, 0.778], ["Re", "2a", 0, 0, 0], ["I", "4i", 0.2653, 0, 0.303], ["Cl", "8j", 0.0195, 0.2253, 0.7986]], "relaxed_in": "r²SCAN+rVV10", "starting_structure": "a calculated one, made by putting other elements into a structure from the Materials Project or the Crystallography Open Database and relaxing it with the learned potential PET-OMat"}, "ground_state": {"method": "r²SCAN+rVV10", "program": "dft", "energy_above_hull_meV_per_atom": 22, "magnetic_order": "antiferromagnetic"}, "notes_on_the_results": {"notes": ["By Löwdin's projections, Re's d orbitals hold 5.39 electrons, and dxy + dx²−y² − (dxz + dyz)/2 − dz² is −0.13, with z along the axis of Vzz. These counts move charge from anions to cations, so they compare only between sites with like neighbours, and to about 0.03 electron. A positive imbalance makes Vzz more positive, but uneven p orbitals, which aren't counted, often outweigh it."]}, "run_times": {"this_property": ["r²SCAN+rVV10 single point with electric field gradients (18 atoms, 64 k-points, spin-polarised, 800 eV cutoff): 82 s on 16 vCPUs (Intel Xeon).", "r²SCAN+rVV10 single point (18 atoms, 64 k-points, spin-polarised): 40 s on 16 vCPUs (Intel Xeon).", "Together these used 33 vCPU-minutes."]}}